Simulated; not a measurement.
{"formula": "LuSI", "space_group": "Pmmn", "property": "electric field gradients and quadrupole couplings", "method": {"name": "r²SCAN+rVV10", "program": "dft", "known_error": "In our tests on 74 crystals, 83 quadrupole couplings of various elements lay typically 10% from the measured ones, and within 25% four times in five, though small ones can be far off."}, "notes": ["The gradients are for atoms at rest. Vzz is the tensor's principal value of largest size. A coupling is the size of eQVzz/h, for the isotope's tabulated quadrupole moment Q (Stone, IAEA, INDC(NDS)-0833, 2021).", "Spin–orbit coupling is left out, which can move the gradients at and beside Lu and I. In our tests it moved some heavy elements' by next to nothing, and Bi's in Bi₂Se₃ by over half.", "The remaining notes are on the crystal's structure and ground state.", "The gap in r²SCAN+rVV10 is typically 20 to 30% too narrow, by our tests.", "With spin–orbit coupling a gap in r²SCAN+rVV10 is usually too narrow, so it needn't be nearer the real one than the gap without."], "caution": "The crystal's structure or ground state is in some doubt; see the notes after the results.", "values": {"sites": {"Lu": {"Vzz_1e21_V_per_m2": 2.72, "asymmetry": 0.34, "isotope": "175Lu", "quadrupole_coupling_size_MHz": 229, "highest_NQR_line_MHz": 48.6}, "S": {"Vzz_1e21_V_per_m2": -0.65, "asymmetry": 0.73, "isotope": "33S", "quadrupole_coupling_size_MHz": 1.1, "highest_NQR_line_MHz": 0.594}, "I": {"Vzz_1e21_V_per_m2": -13.6, "asymmetry": 0.08, "Vzz_axis": "along b", "isotope": "127I", "quadrupole_coupling_size_MHz": 226, "highest_NQR_line_MHz": 67.7}}}, "structure": {"origin_choice": 2, "cell": {"a": 4.053, "b": 5.239, "c": 9.077}, "sites": [["Lu", "2a", 0.25, 0.25, 0.1178], ["S", "2b", 0.25, 0.75, 0.075], ["I", "2b", 0.25, 0.75, 0.6433]], "relaxed_in": "r²SCAN+rVV10", "starting_structure": "a guess, made by putting other elements into another crystal's structure, and relaxing or resizing it with learned potentials"}, "ground_state": {"method": "r²SCAN+rVV10", "program": "dft", "energy_above_hull_meV_per_atom": 0, "magnetic_order": "none"}, "notes_on_the_results": {"notes": ["By Löwdin's projections, I's p orbital along the axis of Vzz holds 1.83 electrons, and the two across it 1.72 each on average. These counts move charge from anions to cations, so they compare only between sites with like neighbours, and to about 0.03 electron. In our tests an imbalance of under 0.2 electron followed the gradient poorly.", "The remaining notes are on the crystal's structure and ground state.", "Learned potentials relaxed some other structures of this formula and put them higher, and DFT didn't calculate them, so one may still be lower."]}, "run_times": {"this_property": ["r²SCAN+rVV10 single point with electric field gradients (6 atoms, 210 k-points): 28 s on 4 vCPUs (Intel Xeon).", "r²SCAN+rVV10 single point (6 atoms, 210 k-points): 13 s on 4 vCPUs (AMD EPYC).", "Together these used 2.7 vCPU-minutes."]}}